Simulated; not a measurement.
{"formula": "ScRhCu4", "space_group": "F-43m", "property": "Bader charges", "method": {"name": "r²SCAN, with Bader's analysis of the density", "program": "our DFT code", "known_error": "In our tests on over 100 crystals, our DFT code's and VASP's mean charges of an element differed by 0.01 e in the median, and by about 0.3 e at most, in perchlorates, where our DFT code's match a calculation with all the electrons."}, "notes": ["A Bader charge is not an oxidation state: in a salt it's usually smaller, and in an alloy it also counts how the atoms share the space.", "Our own script averages the atoms' charges, and gives any maximum of the density on a bond between two like atoms of a non-metal or metalloid to those atoms.", "Electrons between the atoms, as in an electride, count as an atom's unless the density has a maximum there."], "structure": {"cell": {"a": 6.816}, "sites": [["Sc", "4a", 0, 0, 0], ["Rh", "4c", 0.25, 0.25, 0.25], ["Cu", "16e", 0.6245, 0.6245, 0.6245]], "relaxed_in": "r²SCAN", "starting_structure": "a calculated one from the Alexandria database"}, "values": {"mean_charges_e": {"Sc": 1.64, "Rh": -0.76, "Cu": -0.22}, "mean_basin_volumes_Å3": {"Sc": 10.2, "Rh": 19.2, "Cu": 12.4}}, "ground_state": {"method": "r²SCAN", "program": "our DFT code", "energy_above_hull_meV_per_atom": 74, "magnetic_order": "none"}, "run_times": {"this_property": ["Our DFT code, r²SCAN single point with Bader charges (6 atoms, 10×10×10 k-mesh): 20 s on 4 vCPUs (AMD EPYC)."]}}